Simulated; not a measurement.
{"formula": "La2GeS5", "space_group": "P2_1/c", "property": "band gap under pressure", "method": {"name": "r²SCAN, from cells of slightly less and more volume with the shape and atoms relaxed, at 0 K", "program": "dft", "known_error": "In our tests of r²SCAN on nine mostly stiff crystals without moments, the gap's dE/d ln V was on average 1.0 eV from the measured one and its dE/dP 7 meV per GPa, though a soft crystal's error per GPa can be many times that."}, "notes": ["The remaining notes are on the crystal's structure and ground state.", "The gap in r²SCAN is typically 20 to 30% too narrow, by our tests."], "caution": "Some of these results are doubtful; see the notes after them.", "values": {"gap_slope_with_pressure_meV_per_GPa": -23.8, "gap_slope_with_log_volume_eV": 1.41, "least_direct_gap_slope_with_log_volume_eV": 0.57, "hydrostatic_bulk_modulus_GPa": 59.1}, "structure": {"cell": {"a": 7.697, "b": 12.791, "c": 7.961, "beta": 101.33}, "sites": [["La", "4e", 0.1594, 0.1667, 0.1333], ["La", "4e", 0.2394, 0.5933, 0.0423], ["Ge", "4e", 0.338, 0.6166, 0.5921], ["S", "4e", 0.1297, 0.7054, 0.6966], ["S", "4e", 0.1365, 0.1206, 0.4979], ["S", "4e", 0.1713, 0.5272, 0.3823], ["S", "4e", 0.4198, 0.0068, 0.2827], ["S", "4e", 0.4641, 0.2319, 0.9511]], "relaxed_in": "r²SCAN", "starting_structure": "a measured one from the Crystallography Open Database"}, "ground_state": {"method": "r²SCAN", "program": "dft", "energy_above_hull_meV_per_atom": 0, "band_gap_eV": 2.39, "magnetic_order": "none"}, "notes_on_the_results": {"notes": ["With 2% less and more volume (steps of 0.02 in ln V), and the shape and atoms relaxed, the pressure changes by +1.23 and −1.13 GPa, which is a bulk modulus of 59.1 GPa. Each 1% of volume changes a by 0.35%, b by 0.25% and c by 0.39%, and the angles too.", "The r²SCAN gap changes by −29 meV when squeezed and by +27 meV when stretched, so dE/d ln V is 1.41 eV and dE/dP is −23.8 meV per GPa.", "The least direct gap changes by −12 meV when squeezed and by +10 meV when stretched, so its dE/d ln V is 0.57 eV and its dE/dP is −9.6 meV per GPa.", "A slope of under 1 eV in the volume is within the method's error, so even its sign is unsure.", "The remaining notes are on the crystal's structure and ground state.", "Learned potentials relaxed some other structures of this formula and put them higher, and DFT didn't calculate them, so one may still be lower."]}, "run_times": {"this_property": ["r²SCAN relaxation in a fixed cell, 7 runs (32 atoms, 63 k-points): from 40 s (3 steps) to 87 s (5 steps) on 16 vCPUs, summing to 6.6 min.", "r²SCAN single point with band energies, 3 runs (32 atoms, 12 k-points, bands at 40 k-points): 27 to 33 s each on 16 vCPUs (AMD EPYC), summing to 93 s.", "Together these used 2.2 vCPU-hours."]}}